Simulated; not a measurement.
{"formula": "Rb3CuCd2Cl9", "space_group": "C2/m", "property": "relaxed structure and formation energy", "method": {"name": "r²SCAN+U+rVV10 (U = 3 eV on Cu)", "program": "dft", "known_error": "On oxides, oxysalts and halides of mono- and divalent Cu in our tests, each left out of the fit of its elements' energies, it missed measured formation enthalpies by 0.02 eV per atom on average. Its competing phases and elements may have used any of our builds. Put on one zero, their energies agreed within 0.13 meV per atom in nine of ten, but about one magnetic run in fifty ended in another state."}, "notes": ["A learned potential took the relaxation's first steps, and DFT finished it. No distortion of lower symmetry was looked for, except any that an order of spins or orbitals brings, so the crystal may be unstable against one.", "The hull is built from a list of measured and predicted phases of these elements, in the same method. Most of those were relaxed by a learned potential and then loosely by DFT, which in a few left the potential's cell as it was.", "The energies of the metals with a U, and of O₂, F₂ and Cl₂, each have a shift that is fitted to measured formation enthalpies.", "A label such as Rb1 counts that element's sites, in the structure's order.", "The formation energy is relative to bcc Rb, Cu's fitted energy, hcp Cd and Cl₂'s fitted energy.", "Our list of phases has no other structure of this formula, so none was compared.", "Its gap is called direct or indirect in the zone of the magnetic cell, which is twice as large as the crystal's primitive cell and folds its bands.", "In our tests on five chlorides and bromides, the gap in r²SCAN with a U was up to 1.5 eV too narrow.", "r²SCAN+U+rVV10 can choose the wrong magnetic order, or give one to a crystal that really has none.", "With a U, an order of the d orbitals can distort a crystal far more than it really does."], "caution": "Some of these results are doubtful; see the notes after them.", "values": {"formation_energy_eV_per_atom": -1.608, "energy_above_hull_meV_per_atom": 28, "band_gap_eV": 1.06, "gap_is_direct": false, "least_direct_gap_eV": 1.21, "density_g_per_cm3": 3.65, "volume_Å3_per_atom": 26.17, "magnetic_order": "antiferromagnetic", "kind_of_order_is_decided_in_this_method": true, "net_moment_μB_per_formula_unit": 0.0, "dimensions_of_bonding": 3, "is_polar": false, "nearest_neighbours_Å": {"Cu–Cl": 2.32, "Cd–Cl": 2.5, "Rb–Cl": 3.27}, "neighbours": {"Rb1 and Rb2": "12 Cl at 3.27 to 3.91 Å [RbCl₁₂ cuboctahedron]", "Cu": "6 Cl (4 at 2.32 and 2 at 2.71 Å) [CuCl₆ octahedron, uneven bonds]", "Cd": "6 Cl at 2.50 to 2.65 Å [CdCl₆ octahedron, angles 85 to 94°]", "Cl1 and Cl2": "2 Cd at 2.60 to 2.61 Å (180° apart) and 4 Rb at 3.51 to 3.62 Å", "Cl3": "1 Cd at 2.50 Å, 1 Cu at 2.71 Å (Cd–Cl–Cu 168°) and 4 Rb (1 at 3.27, 2 at 3.56 and 1 at 3.91 Å)", "Cl4": "1 Cu at 2.32 Å, 1 Cd at 2.65 Å (Cu–Cl–Cd 168°) and 4 Rb at 3.44 to 3.87 Å"}, "lowest_mixture_of_other_formulas": [{"formula": "RbCdCl3", "space_group": "Pnma", "share_of_atoms": 0.667, "formation_energy_eV_per_atom": -1.762, "structure_is_from": "the Materials Project"}, {"formula": "RbCuCl3", "space_group": "Pbcn", "share_of_atoms": 0.333, "formation_energy_eV_per_atom": -1.384, "structure_is_from": "the Materials Project"}], "energy_above_that_mixture_meV_per_atom": 28}, "structure": {"cell": {"a": 12.649, "b": 7.077, "c": 8.775, "beta": 91.4}, "sites": [["Rb", "2a", 0, 0, 0], ["Rb", "4i", 0.3295, 0, 0.677], ["Cu", "2c", 0, 0, 0.5], ["Cd", "4i", 0.338, 0, 0.1785], ["Cl", "2b", 0, 0.5, 0], ["Cl", "4e", 0.25, 0.25, 0], ["Cl", "4i", 0.1884, 0, 0.3593], ["Cl", "8j", 0.0592, 0.2317, 0.6686]], "relaxed_in": "r²SCAN+U+rVV10 (U = 3 eV on Cu)", "before_relaxation": {"source": "a calculated one from the Alexandria database", "space_group": "P-3m1", "cell": {"a": 7.288, "c": 8.959}, "sites": [["Rb", "1a", 0, 0, 0], ["Rb", "2d", "1/3", "2/3", 0.335], ["Cu", "1b", 0, 0, 0.5], ["Cd", "2d", "1/3", "2/3", 0.8226], ["Cl", "3e", 0.5, 0, 0], ["Cl", "6i", 0.1601, 0.8399, 0.6573]]}}, "notes_on_the_results": {"notes": ["The crystal's relaxation began in space group P-3m1 with 15 atoms in the primitive cell, and didn't keep that symmetry.", "Through its 6 Cl, Cu shares corners with 6 Cd. Through its 6 Cl, Cd shares corners with 3 Cu and 3 Cd (Cd–Cl–Cd 180°). That count leaves out Rb.", "Occupations of the d shells' natural orbitals, out of 1 for each spin, with U = 3 eV on Cu: Cu, majority 1.00 × 3, 0.99 × 2 and minority 1.00 × 3, 0.99, 0.45.", "The electrons with a U may settle in several states, and this is the lowest that a search found in this cell. The orbitals with a U have less symmetry than the starting structure, and the atoms were free to follow."]}, "run_times": {"relaxation_and_ground_state": ["The learned potential PET-MAD, first guess at the structure, which DFT may not use (15 atoms): 12 s on 4 vCPUs (AMD EPYC).", "r²SCAN+U+rVV10 single point (15 atoms, 36 k-points, spin-polarised): 78 s on 4 vCPUs (Intel Xeon).", "r²SCAN+U+rVV10 search for the lowest filling of the orbitals, 2 runs (15 atoms, 9 k-points, spin-polarised, light settings): 53 s to 8.0 min each on 4 vCPUs (Intel Xeon).", "r²SCAN+U+rVV10 search for the lowest filling of the orbitals (30 atoms, 4 k-points, spin-polarised, light settings): 37 s on 16 vCPUs (Intel Xeon).", "r²SCAN+U+rVV10 single point, 6 runs (15 atoms, 36 k-points): from 26 s (light settings) to 88 s (spin-polarised) on 4 vCPUs (Intel Xeon), summing to 6.8 min.", "r²SCAN+U+rVV10 single point, 17 runs (spin-polarised): from 10 s (15 atoms, 36 k-points, light settings) to 3.2 min (30 atoms, 72 k-points) on 16 vCPUs (Intel Xeon), summing to 9.0 min.", "r²SCAN+U+rVV10 relaxation, 2 runs (15 atoms, spin-polarised): 27 s (48 k-points, 5 steps) and 35 s (4×4×4 k-mesh, 7 steps) on 16 vCPUs (Intel Xeon).", "r²SCAN+U+rVV10 single point with band energies, 2 runs (30 atoms, 72 k-points, spin-polarised): 2.6 min (bands at 83 k-points) and 3.1 min (bands at 51 k-points) on 16 vCPUs (Intel Xeon).", "Together these used 5.5 vCPU-hours."]}}